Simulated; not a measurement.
{"formula": "CaHfRh2", "space_group": "P4/mmm", "property": "electric field gradients and quadrupole couplings", "method": {"name": "r²SCAN", "program": "dft", "known_error": "In our tests on 74 crystals, 83 quadrupole couplings of various elements lay typically 10% from the measured ones, and within 25% four times in five, though small ones can be far off."}, "notes": ["The gradients are for atoms at rest. Vzz is the tensor's principal value of largest size. A coupling is the size of eQVzz/h, for the isotope's tabulated quadrupole moment Q (Stone, IAEA, INDC(NDS)-0833, 2021).", "Spin–orbit coupling is left out, which can move the gradients at and beside Hf. In our tests it moved some heavy elements' by next to nothing, and Bi's in Bi₂Se₃ by over half."], "caution": "Some of these results are doubtful; see the notes after them.", "values": {"sites": {"Ca": {"Vzz_1e21_V_per_m2": -2.08, "asymmetry": 0.0, "Vzz_axis": "along c", "isotope": "43Ca", "quadrupole_coupling_size_MHz": 2.05, "highest_NQR_line_MHz": 0.44}, "Hf": {"Vzz_1e21_V_per_m2": 2.04, "asymmetry": 0.0, "isotope": "177Hf", "quadrupole_coupling_size_MHz": 166, "highest_NQR_line_MHz": 35.6}, "Rh": {"Vzz_1e21_V_per_m2": 0.58, "asymmetry": 0.0}}}, "structure": {"cell": {"a": 3.248, "c": 7.035}, "sites": [["Ca", "1a", 0, 0, 0], ["Hf", "1b", 0, 0, 0.5], ["Rh", "2h", 0.5, 0.5, 0.2861]], "relaxed_in": "r²SCAN", "starting_structure": "a calculated one from the Open Quantum Materials Database"}, "ground_state": {"method": "r²SCAN", "program": "dft", "energy_above_hull_meV_per_atom": 0, "magnetic_order": "none"}, "notes_on_the_results": {"notes": ["At Hf and Rh, a coarser mesh of k-points may change the gradient by up to a quarter, or by 0.04 × 10²¹ V/m² where it is small."]}, "run_times": {"this_property": ["r²SCAN single point with electric field gradients (4 atoms, 13,750 k-points): 19 s on 16 vCPUs (AMD EPYC).", "r²SCAN single point with electric field gradients (4 atoms, 5,184 k-points): 27 s on 4 vCPUs (AMD EPYC).", "Together these used 6.9 vCPU-minutes."]}}